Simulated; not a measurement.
{"material": "amorphous SiO₂/largely crystalline HfO₂ with an oxide layer of 50% Ca and 50% Dy", "family": "dipole layers between amorphous silica and largely crystalline hafnia", "design": {"dopant": "Ca", "codopant": "Dy", "share": 50}, "added_cations_1e14_per_cm2": {"Ca": 3.63, "Dy": 3.63}, "method": "Learned potentials made this structure. NEP89 quenched the two films, and PET-MAD relaxed them, and then, with every mass set to 25 u, melted the middle of the stack at 5000 K, held it at 3200 K for 4.5 ps, cooled it to 1400 K in 9 ps and then to 100 K, and relaxed it. r²SCAN in our DFT code at 500 eV (PAW, Γ point, dipole correction) then relaxed it for up to 12 steps, towards 0.12 eV/Å. Atoms tagged 0 stayed where the potentials put them, and those tagged 2 moved as one body. The undoped stacks' and crystalline oxides' values were calculated beforehand in our DFT code, with the same PAW files. A threshold shift is the vacuum step of a blank, which is the same stack with a layer of HfO₂, less this stack's. The learned potential is poor for open 4f shells, so it melted Y in place of Dy, and only the DFT relaxation tells the two apart. There Dy is trivalent, with its 4f electrons held in the core, so their levels are left out of the gap.", "check_against_measurements": "This method missed its check: for six elements, differences between mean shifts were 0.32 V off, where 0.25 was allowed and predicting no change gives 0.44. That supports a large change's direction, and not its size. The other quantities are unchecked. No measured shift was compared for Ca. Measured with Dy alone, in other stacks: about −0.25 V from a 1 nm cap, of which an unknown share reached the interface (Van Elshocht et al., Journal of Vacuum Science and Technology B 27, 209, 2009).", "limits": "There is no silicon channel, gate metal or fixed charge, and the layer was put at the interface by hand. The potentials have no explicit long-range electrostatics. PET-MAD's energies favour large dipoles more than r²SCAN's do, so it probably exaggerates differences between layers. The slab's free faces can set its gap. The melt's height is fixed by an assumed volume for each oxide, which the added thickness mostly repeats.", "note": "This is one small glass. Its step scatters from glass to glass by 0.6 to 1.2 V, depending on the layer, so only the mean of many is a prediction. A state's shares are as our DFT code divides it among the atoms, and another division would give other shares.", "caution": "Some of these results are doubtful; see the notes after them.", "zero_of_the_shifts": "The blank only adds HfO₂ to HfO₂, which should shift nothing, yet its vacuum step lies 0.26 ± 0.05 V from that of the stack with no layer, for an unknown cause. So the zero of these shifts is unsure by about that much, and those from the blank were mostly more negative than the measured ones.", "threshold_shift_of_all_cells_V": {"mean": -0.68, "standard_error": 0.082, "cells": 128, "mean_from_the_stack_with_no_layer": -0.415}, "r2SCAN": {"vacuum_step_hafnia_less_silica_eV": 0.581, "slab_gap_eV": 3.636, "highest_filled_state_shares": {"O": 0.95, "Si": 0.0, "Hf": 0.04, "Ca": 0.0, "Dy": 0.0}, "lowest_empty_state_shares": {"O": 0.67, "Si": 0.2, "Hf": 0.0, "Ca": 0.12, "Dy": 0.01}, "threshold_shift_V": -2.439, "largest_force_left_eV_per_angstrom": 0.15, "dopants": {"Ca": {"effective_coordination_number": 5.41, "oxygen_bond_angstrom": 2.406, "share_of_its_oxygens_on_Si": 0.43, "share_of_its_oxygens_on_Hf": 0.62}, "Dy": {"effective_coordination_number": 4.55, "oxygen_bond_angstrom": 2.216, "share_of_its_oxygens_on_Si": 0.29, "share_of_its_oxygens_on_Hf": 0.65}}, "Si_O_Si_bridges": 44, "oxygens_on_one_Si": 8, "O_O_bonds": 0}, "structure_from_the_learned_potentials": {"cell_angstrom": [10.5, 10.5, 29.0], "elements": "O O Si O Si O O O O O Si Si O O O O O O O Si O O Si O O O O O Si O O O O Si O Si O Si O O Si O O O Si O O O Si O Si Si Si Si Si O O O O O O O O O Si Si Si Si O Si O Si Hf O O O Hf Hf O O O O O O Hf Hf O O O O O O O O O O O O O O O Hf Hf O O Hf Hf O O Hf Hf O O O Hf O O Hf Hf Hf O Hf O O O O O Hf O O Hf Hf O Hf O O O O Hf Hf O O Hf Hf Ca O O O O Dy O O O Dy Ca Dy Dy O O Ca Ca O", "tags": "000100110111100000111011001101010000010101100100101111111100111110000000112212212121222121111221222222112111122221221122112121122211211112121112111111111111111111", "positions_angstrom": [[3.497, 2.172, 6.27], [4.709, 10.22, 8.597], [0.591, 2.062, 8.632], [7.412, 2.546, 9.328], [2.102, 1.363, 6.28], [1.678, 7.81, 5.172], [0.933, 2.482, 10.145], [4.264, 4.976, 12.852], [9.574, 1.588, 8.288], [8.784, 0.471, 10.451], [7.015, 4.03, 9.756], [5.052, 5.341, 11.528], [3.884, 5.897, 10.476], [1.025, 2.388, 5.615], [9.637, 4.157, 6.363], [4.038, 8.484, 5.824], [7.383, 0.137, 8.239], [5.687, 0.768, 6.43], [5.223, 8.167, 10.263], [3.169, 5.648, 13.955], [10.146, 6.197, 10.329], [10.448, 8.305, 8.905], [4.567, 1.01, 9.617], [5.742, 4.094, 10.778], [1.365, 6.654, 7.553], [8.922, 6.267, 7.984], [7.89, 7.641, 10.016], [2.361, 7.782, 9.824], [2.509, 8.99, 5.93], [8.856, 6.154, 12.788], [2.26, 10.498, 5.405], [3.142, 1.262, 10.361], [4.19, 7.248, 8.201], [8.236, 1.189, 9.107], [9.948, 6.637, 5.638], [6.011, 10.142, 7.572], [7.526, 5.428, 5.943], [3.946, 7.375, 9.755], [5.747, 3.474, 6.345], [6.125, 0.902, 13.328], [4.978, 2.168, 6.885], [8.273, 4.569, 10.635], [1.821, 2.388, 12.509], [4.911, 2.234, 8.528], [9.001, 5.64, 6.492], [6.72, 9.141, 12.04], [5.216, 6.1, 6.305], [1.629, 1.094, 7.829], [0.906, 3.545, 13.296], [0.963, 3.523, 7.992], [6.63, 7.895, 11.049], [9.29, 7.182, 9.3], [5.596, 10.408, 12.224], [1.754, 1.462, 11.185], [9.389, 5.325, 11.573], [2.523, 7.03, 13.452], [6.202, 6.482, 11.84], [9.604, 8.879, 12.051], [6.573, 4.87, 8.398], [2.074, 9.091, 7.483], [6.107, 6.633, 16.874], [5.64, 0.752, 10.776], [9.497, 0.905, 12.962], [0.846, 0.154, 11.218], [9.731, 10.432, 11.712], [6.244, 4.941, 6.791], [4.938, 7.596, 6.833], [1.471, 7.997, 8.478], [6.199, 8.6, 7.105], [1.042, 6.544, 5.954], [1.518, 5.007, 5.67], [0.704, 3.779, 6.39], [1.304, 6.666, 17.952], [6.289, 4.233, 18.26], [6.407, 6.53, 22.012], [9.907, 4.007, 21.823], [8.227, 1.169, 17.922], [8.156, 5.414, 22.305], [8.152, 9.294, 23.758], [2.223, 7.692, 19.328], [6.406, 4.005, 21.821], [9.852, 0.001, 18.171], [2.906, 6.529, 22.014], [0.668, 1.526, 16.384], [4.656, 5.415, 22.304], [1.155, 0.167, 22.29], [8.159, 6.855, 23.825], [8.244, 0.02, 20.18], [9.905, 1.286, 22.004], [4.632, 8.856, 15.529], [10.406, 5.153, 17.778], [10.186, 7.877, 18.19], [4.722, 5.14, 20.264], [4.654, 9.295, 23.762], [4.656, 6.854, 23.828], [4.835, 8.431, 18.696], [6.403, 9.258, 21.809], [4.654, 4.041, 23.774], [9.906, 6.532, 22.003], [4.654, 1.599, 23.819], [9.906, 9.261, 21.807], [6.407, 8.004, 23.395], [2.921, 4.253, 19.608], [9.061, 9.496, 15.329], [2.906, 9.255, 21.808], [9.985, 4.278, 19.546], [9.718, 9.15, 19.702], [1.318, 2.92, 19.226], [3.291, 5.302, 17.882], [1.155, 5.415, 22.303], [9.906, 8.002, 23.39], [1.157, 4.041, 23.775], [1.155, 1.598, 23.821], [8.331, 1.718, 15.993], [2.906, 8.004, 23.395], [2.905, 1.282, 22.003], [8.271, 5.164, 20.179], [6.379, 9.778, 19.418], [9.906, 2.748, 23.402], [6.406, 2.748, 23.401], [4.138, 5.802, 15.253], [10.087, 0.7, 14.897], [8.155, 4.041, 23.777], [1.978, 4.535, 14.008], [2.904, 4.005, 21.819], [4.664, 10.475, 20.256], [6.58, 1.486, 19.05], [4.654, 0.166, 22.289], [1.151, 6.854, 23.825], [6.405, 1.282, 22.006], [4.285, 7.585, 16.884], [1.108, 1.172, 18.244], [8.155, 1.599, 23.823], [3.021, 9.441, 19.611], [8.844, 6.732, 15.419], [4.708, 2.698, 16.187], [1.184, 5.358, 20.139], [1.154, 9.294, 23.761], [5.156, 4.496, 16.625], [8.156, 0.168, 22.289], [7.039, 9.997, 17.512], [4.136, 9.81, 12.51], [5.904, 3.184, 19.855], [2.906, 2.748, 23.399], [6.464, 6.346, 19.314], [10.31, 3.051, 14.312], [7.814, 8.191, 19.296], [9.174, 2.802, 18.49], [2.254, 7.517, 16.437], [2.996, 9.055, 14.174], [1.078, 10.313, 20.119], [0.227, 4.41, 11.976], [0.969, 9.806, 14.32], [6.354, 1.99, 15.078], [9.236, 4.02, 16.149], [10.023, 8.013, 14.0], [8.26, 8.161, 16.937], [6.778, 4.18, 15.32], [4.098, 2.667, 19.556], [6.989, 6.161, 14.381], [1.561, 4.864, 10.082], [2.67, 0.038, 18.023]]}, "structure_after_r2SCAN": {"cell_angstrom": [10.5, 10.5, 29.0], "elements": "O O Si O Si O O O O O Si Si O O O O O O O Si O O Si O O O O O Si O O O O Si O Si O Si O O Si O O O Si O O O Si O Si Si Si Si Si O O O O O O O O O Si Si Si Si O Si O Si Hf O O O Hf Hf O O O O O O Hf Hf O O O O O O O O O O O O O O O Hf Hf O O Hf Hf O O Hf Hf O O O Hf O O Hf Hf Hf O Hf O O O O O Hf O O Hf Hf O Hf O O O O Hf Hf O O Hf Hf Ca O O O O Dy O O O Dy Ca Dy Dy O O Ca Ca O", "tags": "000100110111100000111011001101010000010101100100101111111100111110000000112212212121222121111221222222112111122221221122112121122211211112121112111111111111111111", "positions_angstrom": [[3.497, 2.172, 6.27], [4.709, 10.22, 8.597], [0.591, 2.062, 8.632], [7.414, 2.543, 9.226], [2.102, 1.363, 6.28], [1.678, 7.81, 5.172], [0.985, 2.494, 10.128], [4.28, 4.703, 12.695], [9.574, 1.588, 8.288], [8.795, 0.483, 10.437], [7.076, 4.012, 9.715], [5.089, 5.249, 11.457], [3.946, 5.823, 10.384], [1.025, 2.388, 5.615], [9.637, 4.157, 6.363], [4.038, 8.484, 5.824], [7.383, 0.137, 8.239], [5.687, 0.768, 6.43], [5.222, 8.146, 10.274], [3.361, 5.585, 13.799], [10.195, 6.172, 10.282], [10.448, 8.305, 8.905], [4.612, 1.008, 9.628], [5.826, 4.027, 10.732], [1.365, 6.654, 7.553], [8.922, 6.267, 7.984], [7.88, 7.589, 9.996], [2.369, 7.742, 9.816], [2.509, 8.99, 5.93], [8.864, 6.149, 12.666], [2.26, 10.498, 5.405], [3.2, 1.278, 10.361], [4.19, 7.248, 8.201], [8.236, 1.189, 9.107], [9.948, 6.637, 5.638], [6.011, 10.142, 7.572], [7.526, 5.428, 5.943], [3.957, 7.342, 9.761], [5.747, 3.474, 6.345], [6.322, 0.891, 13.283], [4.978, 2.168, 6.885], [8.374, 4.498, 10.554], [1.898, 2.397, 12.476], [4.911, 2.234, 8.528], [9.001, 5.64, 6.492], [6.765, 9.102, 12.019], [5.216, 6.1, 6.305], [1.629, 1.094, 7.829], [1.016, 3.568, 13.273], [0.963, 3.523, 7.992], [6.634, 7.85, 11.05], [9.303, 7.176, 9.307], [5.694, 10.413, 12.216], [1.804, 1.462, 11.162], [9.45, 5.284, 11.51], [2.912, 6.956, 13.101], [6.193, 6.422, 11.81], [9.664, 8.848, 11.893], [6.573, 4.87, 8.398], [2.074, 9.091, 7.483], [6.353, 6.644, 16.662], [5.721, 0.742, 10.747], [9.666, 0.888, 12.874], [0.906, 0.146, 11.079], [9.814, 10.408, 11.622], [6.244, 4.941, 6.791], [4.938, 7.596, 6.833], [1.471, 7.997, 8.478], [6.199, 8.6, 7.105], [1.042, 6.544, 5.954], [1.518, 5.007, 5.67], [0.704, 3.779, 6.39], [1.553, 6.573, 17.54], [6.633, 4.216, 17.964], [6.787, 6.514, 21.706], [10.287, 3.991, 21.516], [8.621, 1.14, 17.805], [8.536, 5.398, 21.998], [8.532, 9.277, 23.452], [2.945, 7.647, 18.508], [6.786, 3.989, 21.514], [10.287, 0.002, 17.895], [3.286, 6.513, 21.708], [1.131, 1.405, 16.079], [5.036, 5.399, 21.998], [1.535, 0.151, 21.984], [8.539, 6.838, 23.518], [8.65, 0.046, 19.855], [10.285, 1.27, 21.698], [4.711, 8.841, 15.546], [10.689, 5.082, 17.464], [10.574, 7.848, 17.934], [5.059, 5.133, 19.949], [5.034, 9.278, 23.456], [5.036, 6.838, 23.521], [5.324, 8.374, 18.547], [6.783, 9.242, 21.503], [5.034, 4.024, 23.467], [10.286, 6.516, 21.696], [5.034, 1.583, 23.513], [10.286, 9.244, 21.501], [6.787, 7.988, 23.089], [3.257, 4.212, 19.327], [9.206, 9.422, 15.132], [3.286, 9.239, 21.502], [10.336, 4.268, 19.271], [10.099, 9.142, 19.406], [1.636, 2.888, 18.946], [3.602, 5.186, 17.55], [1.535, 5.399, 21.997], [10.286, 7.986, 23.083], [1.537, 4.025, 23.469], [1.535, 1.582, 23.515], [8.652, 1.644, 15.856], [3.286, 7.988, 23.089], [3.285, 1.265, 21.697], [8.648, 5.192, 19.887], [6.726, 9.776, 19.165], [10.286, 2.732, 23.096], [6.786, 2.731, 23.095], [4.456, 5.729, 14.997], [10.292, 0.641, 14.778], [8.534, 4.024, 23.471], [2.058, 4.602, 13.968], [3.284, 3.989, 21.513], [5.008, 10.493, 19.956], [6.908, 1.472, 18.811], [5.034, 0.149, 21.982], [1.531, 6.837, 23.518], [6.785, 1.266, 21.7], [4.466, 7.469, 16.823], [1.567, 1.119, 17.935], [8.535, 1.582, 23.517], [3.447, 9.38, 19.324], [9.023, 6.617, 15.28], [4.834, 2.578, 16.093], [1.554, 5.415, 19.789], [1.534, 9.277, 23.455], [5.327, 4.372, 16.425], [8.536, 0.152, 21.983], [7.354, 10.035, 17.254], [4.226, 9.865, 12.512], [6.251, 3.182, 19.562], [3.286, 2.731, 23.092], [6.814, 6.349, 19.076], [10.424, 3.044, 14.261], [8.204, 8.204, 19.037], [9.387, 2.871, 18.258], [2.408, 7.27, 15.92], [3.118, 8.905, 14.128], [1.499, 10.198, 19.805], [0.307, 4.42, 11.947], [1.086, 9.661, 14.131], [6.529, 1.714, 15.171], [9.26, 4.037, 15.995], [10.121, 7.954, 13.837], [8.451, 8.105, 16.739], [6.937, 3.982, 15.142], [4.45, 2.655, 19.234], [7.084, 6.054, 14.324], [1.649, 4.864, 10.098], [3.14, 0.011, 17.764]]}, "notes_on_the_results": {"known_limit": "Where our DFT code holds a lanthanide's 4f shell in the core, it uses pslibrary's PAW files with an added f projector. That projector was set by agreement with VASP, so a repeat in VASP isn't wholly independent. "}, "run_times": ["melt and quench of 2 cells with the learned potential PET-MAD, 64 runs (162 atoms): 2,986 to 5,353 s each on 4 vCPUs (AMD EPYC, Intel Xeon).", "r²SCAN relaxation in our DFT code, 128 runs (162 atoms): 137 to 1,012 s each on 16 vCPUs (AMD EPYC, Intel Xeon).", "HSE06 single point in our DFT code, 4 runs (162 atoms): 480 to 729 s each on 16 vCPUs (AMD EPYC)."]}